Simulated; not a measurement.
{"formula": "TiBe12", "space_group": "I4/mmm", "property": "relaxed structure and ground state", "method": {"name": "r²SCAN+D4", "program": "dft", "in_general": "The crystal is relaxed with density functional theory in a plane-wave PAW code, using r²SCAN+D4, with spin. That is r²SCAN, a meta-GGA functional, with the D4 correction for dispersion forces. DFT starts from a learned potential's guess (PET-MAD or PET-OMat) where that lies near the starting structure, and from the starting structure too where the guess goes far. A few collinear magnetic orders are tried wherever a moment survives, and the relaxation keeps the starting symmetry unless such an order lowers it. All this is at 0 K, for perfectly ordered crystals, without zero-point energy, spin–orbit coupling or a Hubbard U. D4 adds an attraction between pairs of atoms, whose strength goes by their elements, their numbers of neighbours and their estimated charges, and a term for triples. For many elements the pairs' strength can change abruptly with the number of neighbours, which put steps of up to 40 meV per atom in the energies of their measured crystals as we scaled the cells. Such steps turned up with Be, Na, Mg, K, Ca, Cr, Mn, Fe, Co, Ni, Rb, Sr, Tc, Ru, Pd, In, Sn, Cs, Ba, Eu, Re, Os, Tl and Pb, though seldom with some of them. Smaller ones, of up to about 7 meV per atom, also turned up with some of the other elements, most often Mo and W."}, "notes": ["The dispersion term of r²SCAN+D4 can change abruptly with an atom's number of neighbours. As we scaled measured crystals' cells, this put steps of up to 23 meV per atom in the energies of some with Be. We didn't check this crystal or its elements' references for such a step. One could make its cell and energy wrong."], "structure": {"cell": {"a": 7.306, "c": 4.142}, "sites": [["Ti", "2a", 0, 0, 0], ["Be", "8f", 0.25, 0.25, 0.25], ["Be", "8i", 0.3512, 0, 0], ["Be", "8j", 0.2829, 0.5, 0]], "relaxed_in": "r²SCAN+D4", "starting_structure": "a calculated one from the Materials Project", "before_relaxation": {"space_group": "I4/mmm", "cell": {"a": 7.325, "c": 4.164}, "sites": [["Ti", "2a", 0, 0, 0], ["Be", "8f", 0.25, 0.25, 0.25], ["Be", "8i", 0.3508, 0, 0], ["Be", "8j", 0.2829, 0.5, 0]]}}, "values": {"volume_Å3_per_atom": 8.5, "density_g_per_cm3": 2.34, "formation_energy_eV_per_atom": -0.156, "band_gap_eV": 0.0, "magnetic_order": "none"}, "notes_on_the_results": {"notes": ["Relaxed TiBe₁₂: space group I4/mmm, 13 atoms in the primitive cell, 8.50 Å³ per atom, 2.34 g/cm³", "Neighbours: Ti has 20 Be (4 at 2.57, 8 at 2.61 and 8 at 2.78 Å). Be1 has 10 Be (2 at 2.07, 4 at 2.11 and 4 at 2.23 Å) and 2 Ti at 2.78 Å [icosahedron]. Be2 has 13 Be at 2.17 to 2.58 Å and 1 Ti at 2.57 Å. Be3 has 10 Be at 2.11 to 2.34 Å and 2 Ti at 2.61 Å [distorted icosahedron].", "Formation energy: −0.156 eV per atom, from ω-Ti (space group P6/mmm; r²SCAN+D4 puts this form 18 meV per atom lower than hcp Ti) and hcp Be (space group P6_3/mmc).", "Magnetism: no moments. No lower state came from starting with parallel or opposed spins.", "Band gap (r²SCAN+D4): none, so it is a metal. The density of states at the Fermi level, averaged over about 0.1 eV, is 0.22 per eV per atom."]}, "run_times": {"this_calculation": ["r²SCAN+D4 single point, 6 runs (13 atoms): from 4 s (320 k-points, light settings) to 35 s (768 k-points) on 4 vCPUs, summing to 2.0 min.", "r²SCAN+D4 single point, 3 runs (26 atoms, spin-polarised, light settings): from 4 s (160 k-points) to 10 s (180 k-points) on 16 vCPUs, summing to 20 s.", "r²SCAN+D4 relaxation, 2 runs (13 atoms): 5 s (360 k-points, 5 steps) and 6 s (768 k-points, 6 steps) on 16 vCPUs (AMD EPYC).", "r²SCAN+D4 single point with band energies (13 atoms, 384 k-points, bands at 195 k-points): 4 s on 16 vCPUs (AMD EPYC).", "Together these used 17 vCPU-minutes."]}}